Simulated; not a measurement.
{"material": "amorphous SiO₂/largely crystalline HfO₂ with an oxide layer of 75% Ho and 25% Ti", "family": "dipole layers between amorphous silica and largely crystalline hafnia", "design": {"dopant": "Ti", "codopant": "Ho", "share": 75}, "added_cations_1e14_per_cm2": {"Ho": 5.44, "Ti": 1.81}, "method": "Learned potentials made this structure. NEP89 quenched the two films, and PET-MAD relaxed them, and then, with every mass set to 25 u, melted the middle of the stack at 5000 K, held it at 3200 K for 4.5 ps, cooled it to 1400 K in 9 ps and then to 100 K, and relaxed it. r²SCAN in our DFT code at 500 eV (PAW, Γ point, dipole correction) then relaxed it for up to 12 steps, towards 0.12 eV/Å. Atoms tagged 0 stayed where the potentials put them, and those tagged 2 moved as one body. The undoped stacks' and crystalline oxides' values were calculated beforehand in our DFT code, with the same PAW files. A threshold shift is the vacuum step of a blank, which is the same stack with a layer of HfO₂, less this stack's. The learned potential is poor for open 4f shells, so it melted Y in place of Ho, and only the DFT relaxation tells the two apart. There Ho is trivalent, with its 4f electrons held in the core, so their levels are left out of the gap.", "check_against_measurements": "This method missed its check: for six elements, differences between mean shifts were 0.32 V off, where 0.25 was allowed and predicting no change gives 0.44. That supports a large change's direction, and not its size. The other quantities are unchecked. No measured shift was compared for Ho. Measured with Ti alone, in other stacks: about +0.25 V for 1 nm of its oxide (Maeng et al., Applied Physics Letters 96, 082905, 2010).", "limits": "There is no silicon channel, gate metal or fixed charge, and the layer was put at the interface by hand. The potentials have no explicit long-range electrostatics. PET-MAD's energies favour large dipoles more than r²SCAN's do, so it probably exaggerates differences between layers. The slab's free faces can set its gap. The melt's height is fixed by an assumed volume for each oxide, which the added thickness mostly repeats.", "note": "This is one small glass. Its step scatters from glass to glass by 0.6 to 1.2 V, depending on the layer, so only the mean of many is a prediction. A state's shares are as our DFT code divides it among the atoms, and another division would give other shares.", "caution": "Some of these results are doubtful; see the notes after them.", "zero_of_the_shifts": "The blank only adds HfO₂ to HfO₂, which should shift nothing, yet its vacuum step lies 0.26 ± 0.05 V from that of the stack with no layer, for an unknown cause. So the zero of these shifts is unsure by about that much, and those from the blank were mostly more negative than the measured ones. This layer's mean shift is negative from the blank and positive from the stack with no layer, so the calculation doesn't show which way it moves a threshold.", "threshold_shift_of_all_cells_V": {"mean": -0.199, "standard_error": 0.074, "cells": 127, "mean_from_the_stack_with_no_layer": 0.061}, "r2SCAN": {"vacuum_step_hafnia_less_silica_eV": -1.064, "slab_gap_eV": 3.636, "highest_filled_state_shares": {"O": 0.95, "Si": 0.0, "Hf": 0.03, "Ho": 0.02, "Ti": 0.0}, "lowest_empty_state_shares": {"O": 0.22, "Si": 0.0, "Hf": 0.06, "Ho": 0.01, "Ti": 0.72}, "threshold_shift_V": -0.288, "largest_force_left_eV_per_angstrom": 0.102, "dopants": {"Ho": {"effective_coordination_number": 4.48, "oxygen_bond_angstrom": 2.241, "share_of_its_oxygens_on_Si": 0.31, "share_of_its_oxygens_on_Hf": 0.69}, "Ti": {"effective_coordination_number": 3.94, "oxygen_bond_angstrom": 1.814, "share_of_its_oxygens_on_Si": 0.25, "share_of_its_oxygens_on_Hf": 0.62}}, "Si_O_Si_bridges": 43, "oxygens_on_one_Si": 11, "O_O_bonds": 0}, "structure_from_the_learned_potentials": {"cell_angstrom": [10.5, 10.5, 29.0], "elements": "O O O O Si O O Si O Si O Si O O O O O Si Si O O Si Si Si O Si O O O Si O O O Si Si O O O Si O Si O O Si O Si O O Si O O O O O Si O O O O O O Si O Si Si O O O Si O O Si O O Hf O O O O O Hf O Hf Hf O O O Hf Hf O Hf Hf O O Hf Hf O O O O O O O O O Hf O O Hf Hf O O O O O O O Hf O O O Hf Hf Hf O Hf Hf O O O Hf O O O Hf O O O Hf O Hf O Hf O O O Ho O Ho O O O Ti O Ho Ti O O O Ho Ho O O O Ho", "tags": "111010101100111010101010011111110101000001110000000000011001110011110001112212122212112122222111111122121221212212112121112111222212211221112122111111111111111111111", "positions_angstrom": [[1.196, 6.784, 9.804], [7.535, 7.841, 9.893], [10.219, 3.541, 11.295], [5.884, 2.443, 5.482], [0.86, 2.375, 11.399], [0.564, 1.267, 5.397], [6.862, 0.582, 12.294], [8.22, 1.629, 8.282], [8.882, 6.052, 9.291], [3.987, 5.356, 10.401], [4.979, 0.571, 7.247], [3.121, 4.092, 7.664], [4.992, 9.314, 11.954], [5.883, 8.57, 17.811], [1.175, 7.982, 12.215], [8.508, 2.124, 5.242], [7.15, 9.586, 15.775], [9.2, 8.319, 5.859], [1.546, 8.19, 8.982], [8.0, 7.351, 5.253], [5.634, 0.638, 9.969], [5.835, 0.018, 8.5], [5.727, 8.977, 16.224], [1.862, 1.843, 8.759], [3.276, 1.653, 5.613], [4.451, 7.866, 8.98], [8.386, 2.217, 9.806], [3.19, 4.964, 9.046], [9.506, 6.949, 11.57], [0.299, 7.668, 10.897], [7.958, 4.766, 11.06], [0.364, 8.976, 9.865], [7.012, 6.582, 7.53], [8.083, 6.486, 10.784], [3.934, 6.487, 6.151], [3.067, 8.595, 9.431], [9.583, 1.3, 7.478], [5.411, 6.386, 5.457], [4.66, 1.943, 6.431], [0.157, 7.94, 5.21], [6.974, 6.236, 5.929], [8.896, 0.814, 14.013], [3.264, 1.921, 9.603], [8.64, 3.312, 10.961], [1.915, 0.639, 7.667], [9.534, 1.0, 5.875], [1.792, 3.168, 7.796], [2.84, 7.321, 5.292], [8.152, 7.243, 8.49], [7.395, 0.229, 8.094], [2.162, 9.77, 5.406], [4.149, 7.168, 7.593], [7.429, 4.682, 5.61], [3.195, 5.057, 6.376], [1.643, 8.293, 5.789], [4.409, 1.5, 11.982], [4.911, 6.676, 10.03], [9.048, 9.944, 5.608], [7.467, 2.858, 7.524], [4.977, 6.048, 17.329], [4.659, 3.921, 10.839], [5.444, 0.29, 11.561], [4.41, 3.12, 7.521], [1.981, 0.748, 6.022], [3.72, 2.587, 11.016], [0.759, 1.704, 9.909], [5.563, 8.951, 8.648], [2.306, 3.11, 11.672], [7.337, 3.072, 5.916], [9.196, 7.953, 7.462], [1.437, 8.235, 7.386], [7.634, 1.555, 13.3], [0.537, 3.417, 20.196], [6.348, 4.2, 18.415], [2.24, 0.477, 23.362], [0.488, 6.875, 23.787], [4.531, 10.062, 16.068], [2.244, 9.723, 21.778], [1.66, 5.753, 16.156], [5.741, 9.731, 21.775], [9.239, 0.478, 23.36], [5.741, 7.204, 21.976], [8.807, 0.533, 19.981], [5.74, 0.48, 23.359], [7.553, 5.037, 14.95], [9.572, 1.93, 18.886], [5.74, 1.954, 21.969], [7.884, 0.867, 15.953], [7.492, 8.317, 22.258], [7.491, 4.435, 23.732], [5.74, 5.73, 23.363], [0.492, 3.063, 22.26], [3.992, 4.434, 23.735], [6.909, 0.577, 19.715], [0.503, 0.887, 14.503], [0.352, 2.275, 17.36], [1.967, 3.471, 17.679], [4.035, 4.902, 15.143], [8.303, 5.86, 19.463], [1.06, 5.763, 19.083], [0.49, 4.433, 23.732], [9.241, 7.199, 21.966], [7.369, 8.326, 20.136], [7.494, 6.877, 23.785], [9.331, 9.627, 18.739], [7.491, 3.067, 22.258], [2.24, 7.196, 21.972], [3.546, 5.757, 19.659], [3.989, 8.315, 22.262], [9.121, 4.013, 19.601], [7.491, 9.685, 23.733], [0.489, 9.682, 23.729], [1.668, 0.676, 17.703], [2.241, 1.946, 21.971], [4.546, 0.536, 18.71], [4.083, 8.324, 20.135], [3.988, 6.876, 23.79], [5.808, 2.309, 18.893], [9.242, 1.949, 21.971], [7.152, 1.895, 17.399], [4.055, 3.036, 20.061], [2.413, 4.067, 19.574], [3.99, 3.066, 22.26], [3.493, 1.035, 16.834], [7.58, 2.931, 20.216], [2.385, 7.39, 19.5], [2.24, 5.726, 23.364], [5.74, 4.482, 21.777], [3.99, 1.626, 23.786], [3.992, 9.684, 23.736], [5.582, 9.559, 19.514], [7.489, 1.628, 23.784], [9.238, 9.726, 21.775], [9.93, 7.281, 17.529], [3.616, 6.664, 16.072], [9.241, 4.476, 21.774], [0.49, 1.624, 23.79], [0.541, 8.117, 20.141], [9.182, 7.669, 19.427], [2.453, 7.899, 17.601], [9.24, 5.729, 23.358], [6.808, 2.023, 14.616], [0.491, 8.312, 22.258], [2.243, 4.475, 21.779], [3.123, 7.276, 14.105], [9.842, 0.645, 16.43], [2.101, 3.863, 14.948], [0.169, 2.827, 15.408], [0.565, 9.303, 17.064], [2.45, 1.655, 15.166], [9.786, 4.216, 17.641], [5.331, 7.737, 15.238], [1.992, 6.556, 12.947], [4.634, 2.604, 17.118], [5.797, 5.975, 19.355], [0.367, 5.69, 17.405], [3.352, 5.938, 11.793], [0.664, 1.321, 12.563], [0.864, 5.289, 13.565], [8.71, 5.2, 13.347], [5.207, 7.465, 12.928], [7.142, 6.658, 12.218], [0.982, 9.604, 15.047], [8.131, 2.857, 12.467], [5.949, 4.238, 16.199]]}, "structure_after_r2SCAN": {"cell_angstrom": [10.5, 10.5, 29.0], "elements": "O O O O Si O O Si O Si O Si O O O O O Si Si O O Si Si Si O Si O O O Si O O O Si Si O O O Si O Si O O Si O Si O O Si O O O O O Si O O O O O O Si O Si Si O O O Si O O Si O O Hf O O O O O Hf O Hf Hf O O O Hf Hf O Hf Hf O O Hf Hf O O O O O O O O O Hf O O Hf Hf O O O O O O O Hf O O O Hf Hf Hf O Hf Hf O O O Hf O O O Hf O O O Hf O Hf O Hf O O O Ho O Ho O O O Ti O Ho Ti O O O Ho Ho O O O Ho", "tags": "111010101100111010101010011111110101000001110000000000011001110011110001112212122212112122222111111122121221212212112121112111222212211221112122111111111111111111111", "positions_angstrom": [[1.17, 6.752, 9.76], [7.546, 7.841, 9.893], [10.252, 3.51, 11.3], [5.884, 2.443, 5.482], [0.892, 2.351, 11.395], [0.564, 1.267, 5.397], [6.898, 0.546, 12.238], [8.22, 1.629, 8.282], [8.867, 6.031, 9.28], [4.024, 5.326, 10.373], [4.979, 0.571, 7.247], [3.121, 4.092, 7.664], [4.999, 9.279, 11.934], [5.989, 8.167, 17.668], [1.225, 7.89, 12.184], [8.508, 2.124, 5.242], [7.232, 9.24, 15.628], [9.2, 8.319, 5.859], [1.55, 8.172, 8.979], [8.0, 7.351, 5.253], [5.615, 0.635, 9.964], [5.835, 0.018, 8.5], [5.806, 8.635, 16.103], [1.862, 1.843, 8.759], [3.276, 1.653, 5.613], [4.459, 7.858, 8.981], [8.397, 2.195, 9.806], [3.192, 4.955, 9.043], [9.506, 6.944, 11.554], [0.307, 7.636, 10.881], [7.993, 4.728, 11.061], [0.387, 8.964, 9.878], [7.012, 6.582, 7.53], [8.085, 6.468, 10.779], [3.934, 6.487, 6.151], [3.068, 8.561, 9.447], [9.583, 1.3, 7.478], [5.411, 6.386, 5.457], [4.66, 1.943, 6.431], [0.157, 7.94, 5.21], [6.974, 6.236, 5.929], [8.994, 0.615, 13.873], [3.257, 1.92, 9.614], [8.669, 3.277, 10.968], [1.915, 0.639, 7.667], [9.534, 1.0, 5.875], [1.792, 3.168, 7.796], [2.84, 7.321, 5.292], [8.152, 7.243, 8.49], [7.395, 0.229, 8.094], [2.162, 9.77, 5.406], [4.149, 7.168, 7.593], [7.429, 4.682, 5.61], [3.195, 5.057, 6.376], [1.643, 8.293, 5.789], [4.428, 1.476, 11.992], [4.94, 6.654, 10.011], [9.048, 9.944, 5.608], [7.467, 2.858, 7.524], [5.159, 5.64, 17.11], [4.696, 3.89, 10.808], [5.459, 0.258, 11.555], [4.41, 3.12, 7.521], [1.981, 0.748, 6.022], [3.755, 2.565, 11.017], [0.766, 1.695, 9.906], [5.562, 8.951, 8.645], [2.346, 3.091, 11.724], [7.337, 3.072, 5.916], [9.196, 7.953, 7.462], [1.437, 8.235, 7.386], [7.733, 1.445, 13.266], [0.723, 2.99, 20.065], [6.541, 3.807, 18.246], [2.419, 0.015, 23.219], [0.667, 6.414, 23.643], [4.625, 9.738, 15.982], [2.423, 9.262, 21.635], [1.84, 5.171, 16.03], [5.92, 9.269, 21.631], [9.418, 0.017, 23.217], [5.92, 6.742, 21.832], [8.991, 0.125, 19.834], [5.919, 0.019, 23.215], [7.698, 4.77, 14.91], [9.77, 1.516, 18.751], [5.919, 1.492, 21.825], [8.027, 0.494, 15.837], [7.671, 7.856, 22.115], [7.67, 3.974, 23.588], [5.919, 5.269, 23.22], [0.671, 2.602, 22.117], [4.171, 3.973, 23.592], [7.091, 0.134, 19.661], [0.622, 0.539, 14.399], [0.563, 1.856, 17.238], [2.296, 2.791, 17.659], [4.136, 4.476, 14.926], [8.533, 5.431, 19.28], [1.281, 5.305, 18.901], [0.67, 3.972, 23.588], [9.42, 6.737, 21.822], [7.516, 7.851, 19.973], [7.673, 6.416, 23.642], [9.491, 9.212, 18.586], [7.67, 2.606, 22.114], [2.42, 6.735, 21.829], [3.76, 5.327, 19.467], [4.168, 7.854, 22.119], [9.313, 3.583, 19.468], [7.67, 9.224, 23.59], [0.668, 9.221, 23.586], [1.799, 0.163, 17.576], [2.42, 1.485, 21.827], [4.717, 0.148, 18.606], [4.245, 7.897, 19.983], [4.168, 6.415, 23.647], [6.003, 1.916, 18.781], [9.421, 1.488, 21.827], [7.376, 1.38, 17.373], [4.252, 2.604, 19.951], [2.617, 3.626, 19.461], [4.169, 2.605, 22.117], [3.615, 0.73, 16.779], [7.765, 2.503, 20.068], [2.568, 6.949, 19.334], [2.419, 5.265, 23.22], [5.919, 4.02, 21.633], [4.169, 1.165, 23.643], [4.171, 9.223, 23.592], [5.74, 9.158, 19.388], [7.669, 1.166, 23.64], [9.417, 9.265, 21.632], [10.093, 6.885, 17.366], [3.732, 6.203, 15.917], [9.421, 4.014, 21.631], [0.67, 1.163, 23.646], [0.719, 7.651, 19.992], [9.351, 7.258, 19.275], [2.569, 7.418, 17.418], [9.419, 5.268, 23.214], [6.941, 1.82, 14.633], [0.671, 7.851, 22.114], [2.422, 4.014, 21.636], [3.132, 7.033, 14.089], [9.998, 0.27, 16.278], [2.185, 3.48, 14.58], [0.353, 2.491, 15.313], [0.703, 8.9, 16.905], [2.546, 1.284, 15.068], [10.042, 3.787, 17.526], [5.387, 7.42, 15.09], [1.966, 6.42, 12.917], [4.889, 2.204, 17.001], [5.984, 5.611, 19.102], [0.529, 5.299, 17.252], [3.372, 5.888, 11.752], [0.771, 1.274, 12.539], [0.825, 5.137, 13.476], [8.764, 5.138, 13.305], [5.179, 7.383, 12.832], [7.126, 6.606, 12.193], [0.992, 9.2, 14.86], [8.19, 2.791, 12.474], [6.072, 3.846, 16.026]]}, "notes_on_the_results": {"known_limit": "Where our DFT code holds a lanthanide's 4f shell in the core, it uses pslibrary's PAW files with an added f projector. That projector was set by agreement with VASP, so a repeat in VASP isn't wholly independent. "}, "run_times": ["melt and quench of 2 cells with the learned potential PET-MAD, 64 runs (165 atoms): 2,099 to 6,058 s each on 4 vCPUs (AMD EPYC, Intel Xeon).", "r²SCAN relaxation in our DFT code, 128 runs (165 atoms): 140 to 911 s each on 16 vCPUs (AMD EPYC, Intel Xeon).", "HSE06 single point in our DFT code, 4 runs (165 atoms): 481 to 736 s each on 16 vCPUs (AMD EPYC)."]}